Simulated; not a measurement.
{"property": "formation energy and charge levels of a defect in a 2D semiconductor or insulator", "host": "monolayer MoS₂ (2H)", "formula": "MoS2", "defect": "an adatom of As", "symbol": "As_ad", "series": ["Adatoms on monolayer MoS₂, with what is put in changing", "Monolayers with As as an adatom, with the host changing"], "method": "Plane-wave PAW DFT in our DFT code, on a free-standing monolayer that repeats only in its plane, with no symmetry and no vibrations. r²SCAN+rVV10 made 94 rough relaxations in a cell of 48 sites at one k-point, from different sites, remade bonds, random moves and net spins, and from the lowest neutral shapes among 120 relaxations in the learned potential PET-MAD and in another. r²SCAN+rVV10 relaxed the lowest few at each charge in the main cell of 108 sites at Γ, and HSE06, which has no dispersion here, relaxed the lowest few of those, and each charge's shape at the next. r²SCAN+rVV10 also tried HSE06's lowest. rev-vdW-DF2 relaxed only r²SCAN+rVV10's lowest, or failing that HSE06's. Each of these three functionals has its own lattice, which is held. Forces were brought under 0.025 eV/Å. The charges from −2 to +2 were tried. The screened hybrid is a single point on HSE06's structure. It is r²SCAN with a share of exact exchange that follows the sheet's calculated screening, from 6% at short range to 100% at long range. Spin–orbit coupling is only in the values that name it, which are single points with any moment along the normal. Each listed charge's lowest state in the main cell was tested by our DFT code's search for lower electronic states. A charged cell is corrected to a lone defect by our own form of the dielectric-slab correction (after Komsa and others, Phys. Rev. X 4, 031044), with r²SCAN+rVV10's static polarisabilities and the far atoms' potentials.", "lab_check_and_known_error": "This kind missed its lab check for levels, sites and ionisation energies, and passed it for the type of doping. The levels were measured by tunnelling in Mo and W dichalcogenides on substrates, while these sheets are free, and are themselves uncertain by 0.1 to 0.35 eV. With spin–orbit shifts added, HSE06's one-electron levels missed 21 measured depths by 0.30 eV on average (14% of the gap, against a mark of 10%), mostly by being shallower, and ordered 87% of clearly different pairs rightly. Its charge transition levels missed 12 by 0.29 eV (15%), the screened hybrid's by 0.27 (14%), and both ordered only 55% rightly. HSE06 had the measured type of doping in 24 of 26 cases, and the site, shape or spin in 10 of 14, some of them measured on thicker crystals, and two hosts' ionisation energies missed by 3% on average. Before doubtful measurements were set aside those were 25 of 29, 10 of 15 and, for three hosts, 6%. No formation energy was checked against a measurement. In r²SCAN+rVV10, and mostly in Mo and W dichalcogenides, a cell about twice as large moved formation energies and levels by 0.02 eV on average (under 1% of the mean energy or gap), though a shallow carrier's can move by 0.2. In that functional VASP repeated 49 formation energies to 0.02 eV on average (0.7% of their mean size), and 99 levels to under 0.01 eV (0.3% of the gap). In 59 cases from across this kind, a search with three times the starts found an HSE06 state that was over 0.1 eV lower (4% of a typical gap) at 10 of 195 charges, by up to 0.85 eV, though at none in a Mo or W dichalcogenide.", "definitions": "A defect counts as named while its guests stay near their sites and no other atom leaves its own by most of a bond. Other defects of the same atoms, such as swaps, weren't searched in full. Charge transition levels are thermodynamic, between the lowest shapes and spins found at each charge, and include the weakly screened energy of charging a sheet in vacuum. Of the band gaps, only the screened hybrid's and G₀W₀'s have that energy too, so a level just beyond another method's edge (a negative depth) can be inside a free sheet's gap. The screened hybrid's depths can be a few tenths of an eV too large, as its gap is mostly wider than G₀W₀'s and lacks spin–orbit coupling. A substrate or a dielectric would narrow the gap, and make donors and acceptors shallower. A carrier spreads over the cell if its mean weight on the outer half of the atoms is over 60% of that on all. A charge that is only such a carrier isn't counted, and a method that doesn't hold a charge has no value for its levels. A defect that is positive at mid-gap acts as a donor, and one that is negative as an acceptor, while a neutral one may still be a deep trap. There two charges are given where a level lies within 0.1 eV, and a neutral defect's spread carrier counts as given up. The screening length is 2π times the in-plane polarisability. One-electron levels are Kohn–Sham eigenvalues above that method's valence band, aligned by the far atoms with no charge correction. They're among the ten bands on either side of the last filled one, less those that spread over the cell. Without spin or spin–orbit coupling each holds two electrons. HSE06's solid reservoirs have r²SCAN+rVV10's cells, which are scaled to its own minimum unless they hold layers, chains or molecules. In a limit that is rich in one of the host's elements, the monolayer sets the other's, and no further compound is considered. A method in which the monolayer is unstable against its elements has no such limits. Heights count from the bent sheet, and nearest atoms are in Å from the defect's middle, with z along the normal. Moments are Hirshfeld's. A small v is a vacancy.", "notes": ["In HSE06 and r²SCAN+rVV10 neutral As_ad is metastable, since the same atoms are lower as another defect, which is described at the end. No barrier between them was calculated, and no other neutral value is of that form.", "At the charge +2, HSE06 didn't hold a further hole at the defect.", "At the charge -2, r²SCAN+rVV10 didn't hold a further electron at the defect.", "In HSE06 the charge -1 is stable over less than 0.15 eV, which is within the method's error."], "host_values": {"lattice_constants_Å": {"HSE06": [3.15], "r²SCAN+rVV10": [3.172], "rev-vdW-DF2": [3.17]}, "bonds_in_HSE06_Å": {"Mo–S": [2.39]}, "band_gap_eV": {"HSE06": 2.22, "screened hybrid": 2.75, "r²SCAN+rVV10": 1.77, "rev-vdW-DF2": 1.73, "r²SCAN+rVV10 with spin–orbit coupling": 1.73, "G₀W₀ from r²SCAN, on HSE06's structure": 2.49}, "valence_band_from_the_vacuum_eV": {"HSE06": -6.38, "screened hybrid": -6.66, "r²SCAN+rVV10": -6.16, "rev-vdW-DF2": -6.16, "r²SCAN+rVV10 with spin–orbit coupling": -6.12}, "static_screening_length_in_r²SCAN+rVV10_Å": 42.2, "formation_energy_eV_per_formula_unit": {"HSE06": -2.92, "r²SCAN+rVV10": -2.78, "rev-vdW-DF2": -2.68}}, "formation_energy_when_neutral_eV": {"caution": "Some of these results are doubtful; see the notes after them.", "from solid As (R-3m)": {"HSE06": 2.66, "r²SCAN+rVV10": 2.58, "rev-vdW-DF2": 2.54}, "notes_on_the_results": {"caution": ["At the charge 0 the same atoms were 0.4 eV lower as another defect, in HSE06, which isn't counted."]}}, "energy_released_as_the_free_neutral_atom_joins_the_sheet_eV": {"HSE06": 0.08, "r²SCAN+rVV10": 0.48, "rev-vdW-DF2": 0.65}, "charge_with_the_Fermi_level_at_mid_gap": {"HSE06": "0", "screened hybrid": "0", "r²SCAN+rVV10": "0", "rev-vdW-DF2": "0"}, "charges_stable_within_the_gap": {"HSE06": [1, 0, -1], "screened hybrid": [1, 0, -1]}, "charge_transition_levels": [{"transition": "(+1/0)", "caution": "Some of these results are doubtful; see the notes after them.", "from_the_vacuum_eV": {"HSE06": -5.57, "screened hybrid": -5.65, "r²SCAN+rVV10": -5.69, "rev-vdW-DF2": -5.82, "r²SCAN+rVV10 with spin–orbit coupling": -5.7}, "above_the_valence_band_eV": {"HSE06": 0.81, "screened hybrid": 1.0, "r²SCAN+rVV10": 0.47, "rev-vdW-DF2": 0.34, "r²SCAN+rVV10 with spin–orbit coupling": 0.43}, "below_the_conduction_band_eV": {"HSE06": 1.42, "screened hybrid": 1.75, "r²SCAN+rVV10": 1.3, "rev-vdW-DF2": 1.39, "r²SCAN+rVV10 with spin–orbit coupling": 1.3}, "notes_on_the_results": {"caution": ["At the charge 0 the same atoms were 0.4 eV lower as another defect, in HSE06, which isn't counted."]}}, {"transition": "(0/-1)", "caution": "Some of these results are doubtful; see the notes after them.", "from_the_vacuum_eV": {"HSE06": -4.21, "screened hybrid": -4.31, "r²SCAN+rVV10": -4.38, "rev-vdW-DF2": -4.58, "r²SCAN+rVV10 with spin–orbit coupling": -4.38}, "above_the_valence_band_eV": {"HSE06": 2.16, "screened hybrid": 2.35, "r²SCAN+rVV10": 1.78, "rev-vdW-DF2": 1.58, "r²SCAN+rVV10 with spin–orbit coupling": 1.75}, "below_the_conduction_band_eV": {"HSE06": 0.06, "screened hybrid": 0.4, "r²SCAN+rVV10": -0.01, "rev-vdW-DF2": 0.14, "r²SCAN+rVV10 with spin–orbit coupling": -0.02}, "notes_on_the_results": {"caution": ["At the charge 0 the same atoms were 0.4 eV lower as another defect, in HSE06, which isn't counted."]}}], "agreement_of_the_methods": "HSE06, r²SCAN+rVV10 and rev-vdW-DF2 agree on the sign of the formation energy from the elements, and span 0.12 eV, or 5% of the largest. HSE06, screened hybrid, r²SCAN+rVV10 and rev-vdW-DF2 agree on its charge at mid-gap. From the vacuum, the 4 functionals' (+1/0) levels span 0.25 eV, or 11% of HSE06's gap. From the vacuum, the 4 functionals' (0/-1) levels span 0.37 eV, or 17% of HSE06's gap.", "states": [{"charge": 1, "method": "HSE06", "net_spin_μB": 2, "structure": "One As lies 2.20 Å beyond the sheet's outer plane of atoms, in line with a site of S along the normal, with 1 S at 2.24 Å.", "largest_moments_μB": ["As 1.68", "S 0.07", "Mo 0.06", "Mo 0.06", "Mo 0.06"], "Bader_charges_e": ["As +0.55"], "one_electron_levels_in_the_gap_eV": {"HSE06": ["2.12: up, empty, 40% on Mo, 37% on S, 23% on As", "1.34 (×2): down, empty, 64% on As, 18% on S, 17% on Mo"], "r²SCAN+rVV10 with spin–orbit coupling": ["0.75: empty", "0.87: empty", "1.62: empty"]}, "charge_correction_eV": 0.9, "nearest_atoms": ["As 0.00 0.00 3.76", "S 0.00 0.00 1.52", "S 1.59 2.75 1.57", "S -3.18 0.00 1.57", "S -1.59 2.75 1.57", "S 3.18 0.00 1.57", "S -1.59 -2.75 1.57", "S 1.59 -2.75 1.57"]}, {"charge": 0, "method": "HSE06", "net_spin_μB": 1, "structure": "One As lies 2.15 Å beyond the sheet's outer plane of atoms, in line with a site of S along the normal, with 1 S at 2.16 Å.", "largest_moments_μB": ["As 0.83", "Mo 0.10"], "Bader_charges_e": ["As +0.20"], "one_electron_levels_in_the_gap_eV": {"HSE06": ["0.12: up, filled, 47% on As, 34% on Mo, 20% on S", "0.74: up, filled, 66% on As, 17% on S, 16% on Mo", "1.07: down, filled, 62% on As, 19% on Mo, 19% on S", "2.08: down, empty, 42% on As, 32% on Mo, 26% on S"], "r²SCAN+rVV10 with spin–orbit coupling": ["0.05: filled", "0.68: filled", "0.92: filled", "1.46: empty"]}, "nearest_atoms": ["As 0.00 0.00 3.70", "S -0.08 -0.05 1.54", "S 1.51 2.69 1.55", "S 3.09 -0.05 1.55", "S -1.65 2.68 1.55", "S 1.49 -2.78 1.54", "S -3.23 -0.04 1.54", "S -1.64 -2.78 1.54"], "next_states_found": [{"higher_by_eV": {"HSE06": 0.05}, "net_spin_μB": 3, "structure": "One As lies 3.51 Å beyond the sheet's outer plane of atoms, in line with a site of Mo along the normal, with 3 S at 3.96 Å and 1 Mo at 5.06 Å. No covalent bond's length joins the As to the sheet."}]}, {"charge": -1, "method": "HSE06", "net_spin_μB": 0, "structure": "One As lies 2.12 Å beyond the sheet's outer plane of atoms, in line with a site of S along the normal, with 1 S at 2.08 Å.", "Bader_charges_e": ["As +0.03"], "one_electron_levels_in_the_gap_eV": {"HSE06": ["1.41 (×2): filled, 55% on As, 24% on Mo, 21% on S"], "r²SCAN+rVV10 with spin–orbit coupling": ["1.19 (×2): filled", "1.28 (×2): filled"]}, "charge_correction_eV": 0.85, "nearest_atoms": ["As 0.00 0.00 3.65", "S 0.00 0.00 1.57", "S 1.57 2.70 1.53", "S -1.57 2.70 1.53", "S 3.13 0.01 1.53", "S -1.56 -2.72 1.53", "S -3.13 0.01 1.53", "S 1.56 -2.72 1.53"]}], "lowest_neutral_shapes_of_the_search": [{"method": "r²SCAN+rVV10, roughly, in the small cell", "above_the_lowest_eV": 0.0, "net_spin_μB": 1, "structure": "One As lies 2.15 Å beyond the sheet's outer plane of atoms, in line with a site of S along the normal, with 1 S at 2.15 Å."}, {"method": "r²SCAN+rVV10, roughly, in the small cell", "above_the_lowest_eV": 0.3, "net_spin_μB": 3, "structure": "One As lies 3.02 Å beyond the sheet's outer plane of atoms, in line with a site of Mo along the normal, with 3 S at 3.52 (×2) and 3.55 Å and 1 Mo at 4.57 Å. No covalent bond's length joins the As to the sheet."}, {"method": "r²SCAN+rVV10, roughly, in the small cell", "above_the_lowest_eV": 0.8, "net_spin_μB": 1, "structure": "One As lies 2.75 Å beyond the sheet's outer plane of atoms, in line with a site of Mo along the normal, with 3 S at 3.30 Å and 1 Mo at 4.30 Å. No covalent bond's length joins the As to the sheet."}], "the_same_neutral_atoms_as_another_defect": {"lower_by_eV": {"HSE06": 0.36, "r²SCAN+rVV10": 0.29}, "method": "HSE06", "net_spin_μB": 1, "structure": "One S lies 2.19 Å outwards from a site of S, with 1 As at 2.05 Å. From it, that site's other neighbours are 3 Mo at 4.18 Å. One As lies 0.14 Å outwards and 0.07 Å sideways from a site of S, with 1 S at 2.05 Å and 3 Mo at 2.50 (×2) and 2.57 Å."}, "run_times": ["r²SCAN+rVV10 single point in our DFT code (48 atoms): 16 s on 4 vCPUs (AMD EPYC).", "r²SCAN+rVV10 rough relaxations of the search, up to eight in turn, in our DFT code, 18 runs (49 atoms): 88 to 8,839 s each on 4 vCPUs (AMD EPYC, AMD EPYC 9755, Intel Xeon).", "relaxations with a learned potential, and not DFT (49 atoms): 8 s on one shared H100.", "relaxations with the learned potential PET-MAD, and not DFT (49 atoms): 91 s on 16 vCPUs (AMD EPYC).", "r²SCAN+rVV10 single point in our DFT code, 5 runs (108 to 109 atoms): 25 to 298 s each on 16 vCPUs (AMD EPYC, AMD EPYC 9755, Intel Xeon).", "r²SCAN+rVV10 relaxation in our DFT code, 11 runs (109 atoms): 43 to 830 s each on 16 vCPUs (AMD EPYC, Intel Xeon).", "HSE06 single point in our DFT code (108 atoms): 13 s on one H200.", "HSE06 relaxation in our DFT code, 6 runs (109 atoms): 15 to 27 s each on one H100.", "r²SCAN+rVV10 search for a lower electronic state in our DFT code, 5 runs (109 atoms): 233 to 746 s each on 16 vCPUs (Intel Xeon).", "HSE06 search for a lower electronic state in our DFT code, 5 runs (109 atoms): 26 to 54 s each on one H100.", "screened hybrid single point in our DFT code (108 atoms): 22 s on one H200.", "screened hybrid single point with a search for a lower electronic state in our DFT code, 3 runs (109 atoms): 36 to 119 s each on one H100.", "rev-vdW-DF2 single point in our DFT code (108 atoms): 21 s on 16 vCPUs (AMD EPYC).", "rev-vdW-DF2 relaxation with a search for a lower electronic state in our DFT code, 3 runs (109 atoms): 89 to 543 s each on 16 vCPUs (AMD EPYC 9755, Intel Xeon).", "r²SCAN+rVV10 spin–orbit single point in our DFT code (108 atoms): 10 s on one H200.", "r²SCAN+rVV10 spin–orbit single point with a search for a lower electronic state in our DFT code, 3 runs (109 atoms): 17 to 52 s each on one H100."]}